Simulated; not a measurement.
{"formula": "ZnV3O8", "space_group": "P1", "property": "surface energy and band edges", "of": {"face": "(0 1 -1)", "terminations": ["half a plane of O, with O at 0.13 Å and VO at 1.15 Å beneath it as cut", "half a plane of O, with O at 0.51 Å and Zn at 0.75 Å beneath it as cut"]}, "method": {"name": "r²SCAN on a slab, with HSE06 for the band edges that are marked so", "program": "dft", "known_error": "We haven't tested such a face's values against measurement."}, "notes": ["The slab was started in the crystal's magnetic order, and no other was tried at the face.", "The surface stress is rough: in our test on one face of a metal, it went from 0.8 to 1.9 N/m with the mesh and the thickness.", "The moments are sizes, for each element's outermost atoms, however deep those lie. Each is within a sphere whose radius is about 0.4 of its atom's shortest bond, so a change in that bond at the face changes the value by that alone.", "The cut leaves half of one plane on each side, and a face that ends in a whole plane can have very different values.", "The cut breaks 9.0 V–O (1.78 to 2.16 Å) and 7.2 Zn–O (1.95 to 2.28 Å) bonds per nm², for the two new faces together.", "The slab's two sides differ, so its energy and stress are their means, and any pair of numbers is in the order of the terminations.", "The slab's atoms weren't shaken in DFT, so any distortion that orders the orbitals at the face may have been missed. In our tests with a U on six faces whose ions have a choice of orbitals, shaking lowered two surface energies, by 12 and 23%.", "The slab is bare and stoichiometric. A learned potential (PET-OMat) chose its cut and starting positions, from which r²SCAN relaxed it, with its middle held. A reconstruction may have been missed.", "The remaining notes are on the crystal's structure and ground state.", "r²SCAN can choose the wrong magnetic order, or give one to a crystal that really has none."], "caution": "Some of these results are doubtful; see the notes after them.", "values": {"mean_surface_energy_J_per_m2": 0.68, "ionisation_energy_eV": null, "electron_affinity_eV": null, "mean_tensile_surface_stress_averaged_over_directions_N_per_m": 1.1, "outer_atoms_move_out_from_slab_middle_A": [{"O": -0.67}, {"O": -0.29}], "moment_within_spheres_of_topmost_atoms_μB": [{"V": 0.03}, {"V": {"least": 0.02, "greatest": 0.72}}], "their_moment_within_spheres_in_the_crystal_μB": [{"V": 0.19}, {"V": 0.63}]}, "structure": {"cell": {"a": 3.725, "b": 6.29, "c": 6.398, "alpha": 105.32, "beta": 90.19, "gamma": 107.17}, "sites": [["Zn", "1a", 0, 0, 0], ["V", "1a", 0.609, 0.2014, 0.4161], ["V", "1a", 0.6525, 0.4091, 0.9942], ["V", "1a", 0.9133, 0.8032, 0.4227], ["O", "1a", 0.0692, 0.1219, 0.3717], ["O", "1a", 0.1947, 0.3777, 0.9921], ["O", "1a", 0.4457, 0.8724, 0.3899], ["O", "1a", 0.5641, 0.1181, 0.0698], ["O", "1a", 0.6665, 0.319, 0.6932], ["O", "1a", 0.7511, 0.4956, 0.3441], ["O", "1a", 0.8537, 0.7007, 0.065], ["O", "1a", 0.9439, 0.8632, 0.685]], "relaxed_in": "r²SCAN", "starting_structure": "a calculated one from the Alexandria database", "slab": {"atoms": 120, "thickness_A": 24.7, "surface_cell": {"a": 7.45, "b": 7.7, "gamma": 75.9}}}, "ground_state": {"method": "r²SCAN", "program": "dft", "energy_above_hull_meV_per_atom": 57, "magnetic_order": "ferromagnetic"}, "notes_on_the_results": {"notes": ["Once relaxed, the slab seems to have an electric field inside, which tilts its levels from one face to the other. So its levels are unreliable, and aren't given as values.", "Relaxing moves O atoms by up to 1.9 Å, so the values are of a face that has rearranged, and may no longer end as it was cut.", "The slab has no gap. That may be because its faces have states of their own or charge passes between them, but also because its d or f electrons have filled other orbitals than in the crystal, so all its values are doubtful.", "In r²SCAN+U (U = 1 eV on V) the crystal has a gap of 0.50 eV. Here it's relaxed and cut without the U, which our slabs keep only for closed shells, or for magnets with a clear gap. The slab's d or f electrons may still have settled in other orbitals than the crystal's, which isn't checked directly.", "The remaining notes are on the crystal's structure and ground state.", "The crystal's relaxation began in space group Cm with 12 atoms in the primitive cell, and didn't keep that symmetry.", "Another structure of this formula, a measured one (COD 1525827) in space group Iba2, lies 52 meV per atom below the crystal.", "Without a U, the gap in r²SCAN of a compound with moments on an open d shell can be several times too narrow."]}, "run_times": {"this_property": ["The learned potential PET-OMat, first guess at the structure, which DFT may not use (24 atoms): 8 s on 4 vCPUs (AMD EPYC).", "The learned potential PET-OMat, screening and relaxations of candidate slabs, 6 runs: from 83 s (at most 96 atoms, 1 face) to 7.1 min (at most 96 atoms, 12 faces) on 16 vCPUs, summing to 24 min.", "r²SCAN single point, 25 runs (spin-polarised): from 33 s (24 atoms, 120 k-points) to 33 min (120 atoms, 45 k-points, cell with vacuum) on 16 vCPUs (Intel Xeon), summing to 2.6 h.", "r²SCAN single point, 5 runs (spin-polarised, cell with vacuum): from 13 min (120 atoms, 45 k-points) to 24 min (144 atoms, 45 k-points) on 32 vCPUs, summing to 86 min.", "r²SCAN relaxation in a fixed cell, 7 runs (spin-polarised, cell with vacuum): from 3.6 min (72 atoms, 25 k-points, 6 steps) to 58 min (120 atoms, 25 k-points, 14 steps) on 16 vCPUs, summing to 2.5 h.", "r²SCAN single point with band energies (120 atoms, 45 k-points, bands at 17 k-points, spin-polarised, cell with vacuum): 20 min on 32 vCPUs (Intel Xeon).", "r²SCAN single point with band energies (12 atoms, 72 k-points, bands at 1 k-point, spin-polarised): 22 s on 4 vCPUs (Intel Xeon).", "r²SCAN single point with band energies (12 atoms, 128 k-points, bands at 1 k-point, spin-polarised): 16 s on 16 vCPUs (Intel Xeon).", "HSE06 single point with band energies (12 atoms, 72 k-points, bands at 5 k-points, spin-polarised): 87 s on 16 vCPUs (Intel Xeon).", "HSE06 single point, 2 runs (72 atoms, spin-polarised, cell with vacuum): 22 min (9 k-points) and 33 min (8 k-points) on 16 vCPUs (Intel Xeon).", "Together these used 160 vCPU-hours.", "These runs were for 7 cuts of its faces together."]}}